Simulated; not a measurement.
{"formula": "Ba2YNbO6", "space_group": "Fm-3m", "property": "Seebeck coefficient against doping and temperature", "of": {"carriers": "holes"}, "method": {"name": "Boltzmann equation at a constant relaxation time, on HSE06's bands with spin–orbit coupling, as our own script fitted them to its levels and r²SCAN's", "program": "The DFT code and BoltzTraP2 26.3.1"}, "notes": ["BoltzTraP2 interpolated the bands from 110 k-points that symmetry leaves distinct, and misses further points near the edges by about 1 meV.", "Each mass is that of one parabolic band with as many holes and the same conductivity or Seebeck coefficient.", "While one sign of carrier conducts, the coefficient depends on how the relaxation time changes with energy, and not on its length. The second set of values has scattering in proportion to the density of states, which in doped crystals missed measurements by more, nearly always falling short, and sometimes had the wrong sign.", "Doping only moves the Fermi level in the static crystal's bands, which is crude at 10²¹ per cm³. Phonon drag and polarons are left out, and whether the crystal can be so doped or so heated isn't calculated.", "The remaining notes are on the crystal's structure and ground state.", "In a wide-gap oxide of Ti, V, Nb, Ta, Mo or W, the gap in r²SCAN is typically 0 to 15% below the measured edge of absorption, by our tests."], "caution": "Some of these results are doubtful; see the notes after them.", "values": {"net_doping_per_cm3": [1e+18, 1e+19, 1e+20, 1e+21], "seebeck_coefficient_microvolt_per_K": {"300 K": [742, 544, 347, 161], "600 K": [814, 616, 418, 221], "900 K": [848, 649, 451, 253]}, "seebeck_coefficient_with_scattering_by_density_of_states_microvolt_per_K": {"300 K": [678, 481, 290, 137], "600 K": [787, 589, 392, 203], "900 K": [826, 628, 430, 233]}, "conductivity_over_relaxation_time_1e18_per_ohm_m_s": {"300 K": [0.014, 0.14, 1.4, 13], "600 K": [0.013, 0.13, 1.3, 13], "900 K": [0.012, 0.12, 1.2, 12]}, "fermi_level_below_the_valence_band_top_eV": {"300 K": [-0.15, -0.09, -0.03, 0.05], "600 K": [-0.36, -0.24, -0.12, 0.01], "900 K": [-0.59, -0.41, -0.23, -0.04]}, "conductivity_mass_in_electron_masses": {"300 K": [2.1, 2.1, 2.1, 2.1], "600 K": [2.2, 2.2, 2.2, 2.2], "900 K": [2.3, 2.3, 2.3, 2.4]}, "seebeck_mass_in_electron_masses": {"300 K": [6.8, 6.9, 6.9, 6.8], "600 K": [6.0, 6.0, 6.0, 5.8], "900 K": [5.2, 5.2, 5.2, 5.0]}, "highest_power_factor_over_relaxation_time_1e10_W_per_m_K2_s": {"300 K": 35, "600 K": 62, "900 K": 76}, "doping_at_that_power_factor_per_cm3": {"300 K": 1e+21, "600 K": 1e+21, "900 K": 1e+21}, "seebeck_coefficient_at_that_power_factor_microvolt_per_K": {"300 K": 161, "600 K": 221, "900 K": 253}, "gap_of_these_bands_eV": 4.48}, "structure": {"cell": {"a": 8.46}, "sites": [["Ba", "8c", 0.25, 0.25, 0.25], ["Y", "4a", 0, 0, 0], ["Nb", "4b", 0.5, 0.5, 0.5], ["O", "24e", 0.2641, 0, 0]], "relaxed_in": "r²SCAN", "starting_structure": "a measured one from the Crystallography Open Database"}, "ground_state": {"method": "r²SCAN", "program": "dft", "energy_above_hull_meV_per_atom": 0, "magnetic_order": "none"}, "notes_on_the_results": {"notes": ["The bands are r²SCAN's, corrected by a fit to HSE06's own levels at 52 k-points. Near the edges the fit misses a point that is left out of it by about 1 meV, on average.", "The bands have a gap of 4.48 eV, against a gap of 3.51 eV in r²SCAN with spin–orbit coupling.", "Within 0.3 eV of their top, the valence bands have maxima at Γ (one valley, shared by 2 bands), at Γ (one valley, 0.02 eV lower) and at Γ (one valley, shared by 2 bands, 0.27 eV lower).", "The highest power factor is sought among the dopings of 10¹⁷ to 10²¹ per cm³ that give the coefficient the carriers' own sign, and leave the Fermi level within 0.5 eV of the gap. At 300, 600 and 900 K it is still rising at one of those limits."], "on_the_method": {"known_error": "In our only tests with gaps over 1 eV in r²SCAN, on three oxides and TiCoSb, whose gaps reach 2.2 eV, it fell short of all 14 measured coefficients, typically by a third."}}, "run_times": {"this_property": ["r²SCAN+SOC single point with band energies, 3 runs (10 atoms, 4×4×4 k-mesh): from 10 s (bands at 20 k-points) to 13 s (bands at 59 k-points) on 16 vCPUs (AMD EPYC), summing to 33 s.", "r²SCAN+SOC single point with band energies, 2 runs (10 atoms, 4×4×4 k-mesh): 11 s (bands at 4 k-points) and 11 s (bands at 7 k-points) on 4 vCPUs (AMD EPYC).", "Gaussian-process model of a hybrid's correction to the bands, 3 runs: 1 to 2 s each on 4 vCPUs (Intel Xeon), summing to 4 s.", "HSE06+SOC single point with band energies, 2 runs (10 atoms, 3×3×3 k-mesh, light settings): 79 s (bands at 20 k-points) and 2.1 min (bands at 28 k-points) on 16 vCPUs (AMD EPYC).", "BoltzTraP2, band interpolation and Boltzmann transport (10 atoms, 12 bands, 110 irreducible k-points): 7 s on 4 vCPUs (Intel Xeon).", "BoltzTraP2, band interpolation and search for valleys (10 atoms, 12 bands, 110 irreducible k-points): 3 s on 4 vCPUs (Intel Xeon).", "Together these used 66 vCPU-minutes."]}}